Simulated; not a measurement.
{"material": "amorphous HfSiO₄", "defect": "Ce in place of Hf", "method": "These results are calculated by density functional theory, in the hybrid HSE06 unless a key names another functional. The film is modelled by 6 periodic cells, with no surface, which were chosen from 8 for a low energy, a wide gap and few dangling bonds. First the learned potential PET-MAD-S 1.6 quenched them from the melt at about 70 K/ps, with springs to keep hot anions from pairing. r²SCAN then aged each by keeping whichever of over 100 local disturbances lowered it, and r²SCAN+rVV10 relaxed it to zero stress. Plain r²SCAN then relaxed its atoms once more. Each site is a random Hf atom of a cell. The film only relaxes about the defect, and isn't melted or annealed with it, so an impurity that was there during growth may be bonded otherwise. Our plane-wave PAW DFT code relaxed each charge at fixed volume and spin, first in r²SCAN (500 eV) from distorted starts and from the neighbouring charges' structures, and then in HSE06 (450 eV) from the best of those, at Γ. Spin–orbit coupling and zero-point motion are left out. Charged cells have Kumagai and Oba's correction, and vertical levels that of Gake et al., both in our own code, with the film's dielectric constants from perturbation theory in r²SCAN, at Γ in one to three of its cells.", "known_error": "In our tests, mostly on vacancies, H and main-group guests in oxides and nitrides, a site's thermodynamic level in HSE06 moved by 0.05 eV in VASP at the same structures (root mean square), by 0.2 in a cell four times as large, and by 0.2 with 60% more starts, which moved a mean of six sites by 0.1. Most hardly moved, and a few by 1 eV or more. Those starts moved HSE06's vertical levels by 0.4 eV, and formation energies in both HSE06 and r²SCAN by 0.2, apart from two sites in Si₃N₄. Where we compared them, HSE06's gaps of such cells lay from about 1.5 eV under measured ones (SiO₂ and AlN) to about 1 over (Nb₂O₅), so whether a level near an edge is in a real film's gap isn't settled.", "check_against_measurements": "In HSE06, eleven vertical levels in amorphous oxides were 0.9 eV from measured absorption, photoemission and detrapping energies (root mean square), which misses our bar of 0.6, though an absorption also has the attraction that these leave out. The error in a change was 1.2 eV, against 2.1 for predicting none. HSE06's thermodynamic levels in two silicate glasses failed against redox potentials in melts: under 80% of pairs were in order, and changes were worse than predicting none. A melt compensates each charge and these cells don't, and the errors follow the defect's charge, by about 1 eV for each unit.", "definitions": "A level is the Fermi level at which two relaxed charges are equal in energy, whatever barrier lies between them. A vertical level keeps the atoms of its first charge, and has no attraction between electron and hole. Each method's edges are its own highest filled and lowest empty levels of the same cell with nothing added. They can be tail states, and they and the film's own traps can lie on the miscoordinated atoms that a fast quench leaves. U is the level at which a charge gains an electron less that at which it loses one. It is given only at sites where every carrier is on or beside the defect, and the spin on the Ce changes in both steps with no bond between anions made or broken, so its mean needn't be the difference of the mean levels. A carrier counts as spread if under about half of it lies in a sphere of 15 atoms' volume. So small a cell can't hold a shallow, hydrogen-like state. A state with no unpaired electron is spin-restricted. Each method has its own state of each charge, which is the lowest that it found, except that one with a spread carrier has to be 0.7 eV lower to count, and one with a carrier trapped elsewhere 0.5 eV. Charges that weren't tried can be lower, as the film itself can trap further carriers. A bond is any contact within 0.45 Å of the covalent radii's sum that no third atom bridges at over 80°. Formation energies have the Fermi level at the method's own valence edge, and exchange atoms with fcc Ce and hcp Hf. They leave out what the glass itself gained, where undoing the defect shows a gain. If the Ce held all the change, its formal valence would be the charge plus 4. An atom's spin or share is that in its Voronoi cell.", "charges_tried": ["+1", "0", "−1"], "site": "6 of 6", "place_angstrom": [4.73, 9.12, 5.4], "bonds_of_the_Hf_that_was_there_in_r2scan": "O at 2.06, O at 2.12, O at 2.13, O at 2.14, O at 2.15, O at 2.21, O at 2.23 Å", "the_host_cells_atoms_by_number_of_bonds_in_r2scan": {"Hf": {"5": 3, "6": 12, "7": 3}, "O": {"2": 36, "3": 36}, "Si": {"4": 18}}, "structure_before_relaxing_made_from_the_r2scan_host": {"lattice_angstrom": [[11.503, -0.005, 0.246], [-0.005, 11.708, -0.087], [0.246, -0.087, 11.244]], "positions_angstrom": {"Hf1": [11.22, 11.03, 1.56], "Hf2": [3.26, 10.63, 8.06], "Hf3": [6.1, 2.56, 10.02], "Hf4": [11.15, 4.14, 5.41], "Hf5": [0.31, 0.24, 9.45], "Hf6": [7.0, 9.18, 3.42], "Hf7": [7.96, 3.81, 1.02], "Hf8": [5.01, 0.48, 4.88], "Hf9": [8.44, 10.36, 5.98], "Hf10": [10.75, 2.57, 1.66], "Hf11": [3.76, 6.9, 3.51], "Hf12": [0.2, 5.58, 2.58], "Hf13": [6.19, 4.19, 4.73], "Hf14": [1.15, 3.53, 7.86], "Hf15": [9.31, 4.44, 9.1], "Hf16": [8.78, 1.14, 3.91], "Hf17": [2.84, 3.65, 4.81], "O18": [5.08, 11.12, 8.54], "O19": [7.39, 2.62, 5.31], "O20": [8.07, 10.08, 10.47], "O21": [9.92, 3.2, 11.4], "O22": [4.56, 1.51, 2.3], "O23": [4.51, 2.45, 4.93], "O24": [8.38, 10.76, 4.04], "O25": [1.13, 10.72, 4.95], "O26": [1.14, 11.14, 7.56], "O27": [5.47, 7.88, 3.83], "O28": [8.85, 7.53, 6.06], "O29": [4.18, 7.17, 1.52], "O30": [2.45, 2.82, 10.64], "O31": [10.13, 10.99, 9.15], "O32": [10.37, 10.15, 6.42], "O33": [10.85, 6.95, 7.58], "O34": [1.98, 6.53, 2.33], "O35": [0.61, 4.25, 0.92], "O36": [5.68, 4.45, 6.58], "O37": [0.27, 2.0, 8.65], "O38": [9.81, 2.66, 5.28], "O39": [4.0, 8.75, 7.37], "O40": [4.64, 1.43, 10.72], "O41": [2.02, 6.72, 7.61], "O42": [6.63, 2.12, 0.71], "O43": [2.31, 2.56, 3.18], "O44": [0.53, 8.11, 9.31], "O45": [8.84, 2.58, 2.45], "O46": [6.76, 9.24, 5.72], "O47": [8.51, 5.93, 8.13], "O48": [2.34, 0.88, 1.07], "O49": [6.34, 3.58, 2.67], "O50": [1.36, 5.11, 4.4], "O51": [9.48, 10.23, 1.32], "O52": [10.56, 0.79, 2.93], "O53": [6.78, 1.02, 3.3], "O54": [6.97, 9.44, 1.51], "O55": [10.72, 6.71, 1.57], "O56": [3.85, 10.98, 6.02], "O57": [3.78, 7.14, 5.62], "O58": [7.65, 5.52, 4.67], "O59": [10.01, 5.72, 10.44], "O60": [7.64, 3.94, 10.27], "O61": [2.98, 5.41, 11.24], "O62": [4.44, 6.16, 8.07], "O63": [8.8, 0.68, 6.1], "O64": [1.87, 8.01, 0.22], "O65": [6.29, 0.24, 6.39], "O66": [1.07, 8.8, 6.71], "O67": [2.98, 0.01, 3.55], "O68": [2.47, 0.39, 9.62], "O69": [3.12, 4.03, 7.05], "O70": [11.27, 0.98, 0.4], "O71": [0.74, 10.19, 10.8], "O72": [3.01, 9.03, 3.99], "O73": [6.84, 1.36, 8.74], "O74": [4.89, 3.74, 9.03], "O75": [7.73, 10.74, 7.99], "O76": [4.26, 5.01, 4.05], "O77": [1.16, 2.95, 5.82], "O78": [8.34, 5.67, 1.42], "O79": [8.46, 7.83, 3.58], "O80": [10.28, 5.95, 4.47], "O81": [1.17, 4.69, 9.47], "O82": [10.96, 4.36, 7.49], "O83": [5.42, 10.47, 3.91], "O84": [8.8, 7.98, 0.19], "O85": [8.98, 8.61, 8.41], "O86": [11.08, 3.72, 3.33], "O87": [8.7, 2.96, 7.78], "O88": [1.09, 10.15, 2.43], "O89": [2.82, 9.36, 9.46], "Si90": [2.98, 1.28, 2.51], "Si91": [8.6, 2.3, 6.36], "Si92": [3.53, 7.18, 7.22], "Si93": [1.56, 8.88, 10.3], "Si94": [0.46, 10.25, 6.33], "Si95": [6.07, 2.03, 2.23], "Si96": [6.41, 0.03, 7.99], "Si97": [2.75, 6.85, 0.89], "Si98": [9.26, 7.24, 7.6], "Si99": [3.07, 1.34, 10.81], "Si100": [0.71, 7.64, 7.78], "Si101": [1.84, 4.31, 10.87], "Si102": [9.43, 6.55, 0.59], "Si103": [4.55, 4.57, 7.71], "Si104": [8.79, 6.67, 4.64], "Si105": [8.82, 10.08, 9.07], "Si106": [8.27, 9.43, 0.6], "Si107": [2.06, 10.32, 3.7], "Ce108": [4.73, 9.12, 5.4]}}, "gap_in_hse06_ev": 5.85, "gap_in_r2scan_ev": 4.68, "levels": [{"charges": "+1/0", "above_valence_edge_in_hse06_ev": 0.66, "below_conduction_edge_in_hse06_ev": 5.19, "above_valence_edge_in_r2scan_ev": -0.1, "notes_on_hse06": ["Here the spin changes on the atoms beside the Ce, and hardly on the Ce itself."]}, {"charges": "0/−1", "above_valence_edge_in_hse06_ev": 2.79, "below_conduction_edge_in_hse06_ev": 3.07, "above_valence_edge_in_r2scan_ev": 2.39}], "vertical_levels": [{"from_charge": "+1", "to_charge": "0", "above_valence_edge_in_hse06_ev": 2.55, "below_conduction_edge_in_hse06_ev": 3.3}, {"from_charge": "0", "to_charge": "−1", "above_valence_edge_in_hse06_ev": 4.31, "below_conduction_edge_in_hse06_ev": 1.55}, {"from_charge": "−1", "to_charge": "0", "above_valence_edge_in_hse06_ev": 1.44, "below_conduction_edge_in_hse06_ev": 4.42}], "states_in_hse06": [{"charge": "+1", "unpaired_electrons": 1, "carriers": "on or beside the defect", "lowest_of_the_charges_tried_at_fermi_levels": "below 0.66 eV", "formation_energy_in_r2scan_ev": 0.86, "correction_included_in_hse06_ev": 0.13, "bonds_of_the_added_Ce": "O at 2.11, O at 2.16, O at 2.25, O at 2.39, O at 2.41, O at 2.48, O at 2.50, O at 2.84 Å", "atoms_with_most_spin": [{"atom": "O56", "spin": 0.88, "from_the_added_atom_angstrom": 2.5, "bonds": "Hf at 2.37, Hf at 2.42, Ce at 2.48 Å"}], "other_minima": [{"uncorrected_energy_over_this_in_hse06_ev": -0.26, "unpaired_electrons": 1, "carriers": "some trapped elsewhere in the film"}], "unpaired_electrons_tried_in_either_method": [1], "starts": {"HSE06": 4, "r²SCAN": 15}, "largest_force_ev_per_angstrom": 0.038, "relaxed_positions_of_atoms_that_moved_over_0.15_angstrom": {"Hf2": [3.28, 10.61, 8.38], "Hf3": [5.99, 2.73, 9.96], "Hf4": [11.01, 4.11, 5.33], "Hf6": [7.13, 9.24, 3.46], "Hf7": [8.07, 3.78, 0.88], "Hf8": [5.44, 0.88, 4.84], "Hf9": [8.55, 10.54, 6.06], "Hf11": [3.82, 7.05, 3.49], "Hf13": [6.0, 4.34, 4.73], "Hf15": [9.15, 4.67, 8.91], "Hf16": [8.93, 1.16, 3.83], "O18": [5.24, 10.81, 8.57], "O19": [6.86, 2.52, 5.47], "O22": [4.63, 1.49, 2.46], "O23": [4.39, 2.54, 4.95], "O25": [1.48, 10.59, 5.19], "O26": [1.24, 10.9, 7.73], "O28": [9.06, 7.42, 5.98], "O31": [10.2, 10.92, 9.27], "O32": [10.49, 10.67, 6.33], "O33": [10.57, 6.87, 8.1], "O36": [5.5, 4.66, 6.59], "O38": [9.37, 2.89, 5.1], "O39": [3.39, 8.81, 7.38], "O41": [1.7, 6.61, 7.26], "O44": [0.87, 8.12, 9.25], "O45": [8.89, 2.49, 2.31], "O46": [7.05, 9.21, 5.71], "O47": [8.17, 6.18, 8.16], "O56": [3.93, 11.47, 6.27], "O59": [9.84, 5.63, 10.48], "O62": [4.09, 6.27, 8.08], "O63": [8.66, 0.86, 6.02], "O64": [1.81, 7.91, 0.33], "O65": [6.26, -0.04, 6.43], "O66": [0.43, 8.67, 6.65], "O73": [6.47, 1.5, 8.56], "O74": [4.76, 3.92, 9.05], "O75": [7.88, 11.08, 8.09], "O77": [1.02, 2.95, 5.77], "O80": [10.21, 5.85, 4.34], "O82": [10.8, 4.35, 7.43], "O83": [5.51, 10.64, 4.05], "O85": [8.89, 8.89, 8.06], "O87": [8.44, 3.17, 7.65], "O88": [0.94, 10.1, 2.62], "O89": [3.09, 9.45, 9.9], "Si91": [8.29, 2.43, 6.28], "Si92": [3.21, 7.2, 7.11], "Si93": [1.71, 8.86, 10.42], "Si98": [9.11, 7.34, 7.57], "Si100": [0.51, 7.57, 7.8], "Si103": [4.37, 4.7, 7.71], "Ce108": [4.89, 9.3, 5.56]}}, {"charge": "0", "unpaired_electrons": 0, "lowest_of_the_charges_tried_at_fermi_levels": "above 0.66 eV and below 2.79 eV", "formation_energy_in_r2scan_ev": 0.77, "bonds_of_the_added_Ce": "O at 2.13, O at 2.23, O at 2.27, O at 2.29, O at 2.34, O at 2.42, O at 2.47, O at 3.05 Å", "unpaired_electrons_tried_in_either_method": [0], "starts": {"HSE06": 1, "r²SCAN": 9}, "largest_force_ev_per_angstrom": 0.049, "relaxed_positions_of_atoms_that_moved_over_0.15_angstrom": {"Hf2": [3.35, 10.7, 8.23], "Hf3": [5.99, 2.67, 10.0], "Hf4": [11.02, 4.12, 5.32], "Hf6": [7.12, 9.22, 3.5], "Hf8": [5.35, 0.76, 5.06], "Hf9": [8.49, 10.59, 6.04], "Hf13": [6.01, 4.27, 4.74], "Hf16": [8.89, 1.17, 3.81], "O18": [5.31, 10.8, 8.57], "O19": [6.88, 2.5, 5.56], "O25": [1.25, 10.68, 5.05], "O26": [1.25, 10.92, 7.65], "O28": [8.98, 7.33, 6.07], "O31": [10.28, 10.76, 9.3], "O32": [10.4, 10.49, 6.47], "O33": [10.67, 6.89, 8.04], "O36": [5.52, 4.66, 6.59], "O37": [0.29, 1.91, 8.53], "O38": [9.33, 3.0, 5.08], "O39": [3.46, 8.79, 7.39], "O41": [1.77, 6.59, 7.33], "O44": [0.91, 8.2, 9.21], "O45": [8.86, 2.53, 2.3], "O46": [7.05, 9.21, 5.7], "O47": [8.29, 5.98, 8.21], "O56": [4.02, 11.35, 6.22], "O62": [4.14, 6.23, 8.11], "O63": [8.86, 0.9, 5.96], "O65": [6.55, 0.0, 6.48], "O66": [0.62, 8.65, 6.57], "O73": [6.59, 1.44, 8.66], "O74": [4.76, 3.83, 9.03], "O75": [7.99, 11.01, 8.14], "O77": [1.03, 2.93, 5.74], "O83": [5.54, 10.67, 4.07], "O85": [8.82, 8.68, 8.28], "O87": [8.54, 3.05, 7.72], "O88": [0.97, 10.09, 2.52], "O89": [3.13, 9.57, 9.8], "Si91": [8.35, 2.43, 6.29], "Si92": [3.27, 7.18, 7.14], "Si93": [1.78, 8.94, 10.35], "Si96": [6.51, -0.03, 8.11], "Si103": [4.38, 4.66, 7.71], "Ce108": [4.83, 9.32, 5.57]}}, {"charge": "−1", "unpaired_electrons": 1, "carriers": "on or beside the defect", "lowest_of_the_charges_tried_at_fermi_levels": "above 2.79 eV", "formation_energy_in_r2scan_ev": 3.16, "correction_included_in_hse06_ev": 0.15, "bonds_of_the_added_Ce": "O at 2.25, O at 2.34, O at 2.40, O at 2.42, O at 2.46, O at 2.51, O at 2.79, O at 3.01, O at 3.02 Å", "atoms_with_most_spin": [{"atom": "Ce108", "spin": 0.98}], "unpaired_electrons_tried_in_either_method": [1], "starts": {"HSE06": 1, "r²SCAN": 8}, "largest_force_ev_per_angstrom": 0.031, "relaxed_positions_of_atoms_that_moved_over_0.15_angstrom": {"Hf2": [3.28, 10.63, 8.24], "Hf9": [8.53, 10.62, 5.97], "Hf11": [3.83, 7.04, 3.56], "Hf13": [6.06, 4.26, 4.73], "O18": [5.29, 10.67, 8.41], "O19": [7.06, 2.66, 5.48], "O24": [8.49, 10.88, 4.0], "O25": [1.3, 10.59, 5.09], "O26": [1.2, 10.87, 7.69], "O27": [5.6, 7.82, 3.91], "O28": [9.02, 7.22, 6.13], "O30": [2.55, 2.8, 10.88], "O31": [10.21, 10.8, 9.27], "O32": [10.42, 10.47, 6.44], "O33": [10.62, 6.88, 8.18], "O36": [5.53, 4.67, 6.59], "O37": [0.27, 1.89, 8.53], "O38": [9.48, 2.98, 5.14], "O39": [3.29, 8.69, 7.51], "O41": [1.66, 6.48, 7.4], "O44": [0.93, 8.19, 9.26], "O46": [7.24, 9.17, 5.7], "O47": [8.26, 5.95, 8.29], "O56": [3.85, 11.3, 6.26], "O57": [3.65, 7.05, 5.66], "O62": [4.09, 6.18, 8.13], "O63": [8.83, 0.92, 5.99], "O65": [6.45, 0.0, 6.35], "O66": [0.56, 8.59, 6.62], "O73": [6.5, 1.38, 8.58], "O75": [7.93, 10.99, 8.07], "O81": [1.26, 4.52, 9.45], "O83": [5.53, 10.5, 4.05], "O85": [8.77, 8.66, 8.31], "O89": [3.13, 9.61, 9.91], "Si91": [8.42, 2.48, 6.31], "Si92": [3.15, 7.09, 7.18], "Si93": [1.78, 8.96, 10.41], "Si98": [9.1, 7.19, 7.72], "Si100": [0.54, 7.56, 7.85], "Si103": [4.4, 4.63, 7.7], "Ce108": [5.0, 9.1, 5.85]}}]}